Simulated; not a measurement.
{"formula": "AgSO4", "space_group": "Pnma", "property": "refractive index and optical absorption", "method": {"name": "r²SCAN by independent particles, moved to HSE06's gap, without excitons, local fields, phonons or spin–orbit coupling", "program": "dft", "known_error": "We have no test on magnets, and in our tests on 54 other crystals with direct gaps over 1.2 eV, it missed the refractive index measured below the gap by 3% on average."}, "notes": ["The onsets share the error of HSE06's gap. We have no test on such magnets, and in our tests on 44 magnetic insulators of 3d metals HSE06 missed the measured gap by 0.7 eV on average.", "Coordinates of k are in the reciprocal axes of the conventional cell.", "The remaining notes are on the crystal's structure and ground state.", "r²SCAN can choose the wrong magnetic order, or give one to a crystal that really has none."], "caution": "Some of these results are doubtful; see the notes after them.", "structure": {"cell": {"a": 8.721, "b": 7.282, "c": 5.097}, "sites": [["Ag", "4a", 0, 0, 0], ["S", "4c", 0.189, 0.25, 0.461], ["O", "4c", 0.142, 0.25, 0.7343], ["O", "4c", 0.3654, 0.25, 0.4435], ["O", "8d", 0.1411, 0.0796, 0.3286]], "relaxed_in": "r²SCAN", "starting_structure": "a guess, made by putting other elements into another crystal's structure, and relaxing or resizing it with learned potentials"}, "values": {"refractive_index_at_long_wavelengths": 2.43, "electronic_permittivity": 5.89, "refractive_index_at_589_nm": 4.07, "refractive_index_at_589_nm_by_polarisation": {"along a": 3.48, "along b": 4.96, "along c": 3.65}, "birefringence_at_long_wavelengths": 0.321, "birefringence_at_589_nm": 1.49, "abbe_number": null, "onset_of_direct_absorption_at_1_per_μm_eV": 1.81, "onset_above_band_gap_eV": 0.04, "onset_of_direct_absorption_at_10_per_μm_eV": 1.96, "direct_absorption_at_589_nm_per_μm": 51, "efficiency_of_an_ideal_solar_cell_0.5_μm_thick_by_direct_absorption_percent": 26.0}, "ground_state": {"method": "r²SCAN", "program": "dft", "energy_above_hull_meV_per_atom": 0, "magnetic_order": "antiferromagnetic"}, "notes_on_the_results": {"notes": ["Every transition is moved up by 1.38 eV, which makes the least direct gap 1.81 eV, as in HSE06. The band gap in HSE06 is 1.78 eV, and without phonons nothing is absorbed between the two.", "The transition across r²SCAN's least direct gap, at the zone-boundary point k = (0, 0.5, 0), is weak: its Kane energy 2|p|²/m is 0.11 eV, as a mean over polarisations (0.00 along a, 0.00 along b and 0.32 along c). No transition at that point up to 3.0 eV higher has a mean Kane energy of 1 eV.", "Some polarisation reaches 1 per μm at 1.81 eV, and at 1.91 eV all of them do, a spread of 0.10 eV. By axis, it is first reached at 1.91 eV along a, 1.88 eV along b and 1.81 eV along c.", "Up to 9 eV, the mean ε₂, smoothed by 0.1 eV, has peaks of 14 at 2.1 eV and 0.71 at 5.3 eV.", "Light of 589 nm lies above the direct gap, so the index there is the real part of a complex one, which we haven't tested and which can change fast with the wavelength. The mean index doesn't rise from 656 nm to 486, where it is 3.75 and 1.86, so it has no Abbe number.", "Sunlight (AM1.5G) offers 20.3 mA/cm² above the band gap of 1.78 eV, of which a film 500 nm thick on a mirror, with no reflection at its front, absorbs 19.1. With only the radiative loss of a perfect absorber with that gap, a film's efficiency would be 26.0%. That is as uncertain as the absorption near the edge.", "The shift exceeds the gap that it corrects, so the strength of the absorption near the edge is uncertain. Where that absorption is strong, the index is uncertain too, even at long wavelengths. In a magnet one shift for all transitions is crude, and those within an ion's own shell, which colour many such crystals, are missing. Local fields, which are strong in a molecule or a molecular ion, would lower the index most along its bonds, and can halve the birefringence.", "The remaining notes are on the crystal's structure and ground state.", "Without a U, the gap in r²SCAN of a compound with moments on an open d shell can be several times too narrow."]}, "run_times": {"this_property": ["HSE06 single point with band energies (24 atoms, 24 k-points, bands at 5 k-points, spin-polarised): 52 s on 16 vCPUs (AMD EPYC).", "r²SCAN single point with independent-particle optics (24 atoms, 120 k-points, 60-point k-mesh for the optics, 169 bands, k·p interpolation between the k-points, spin-polarised): 55 s on 16 vCPUs (AMD EPYC).", "r²SCAN single point with independent-particle optics (24 atoms, 120 k-points, 1 k-point for the optics, 28 empty bands, spin-polarised): 46 s on 16 vCPUs (AMD EPYC).", "Together these used 41 vCPU-minutes."]}}